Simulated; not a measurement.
{"material": "amorphous Si₅₀Sr₄₀Ca₁₀ oxynitride with 35% N", "family": "silicate glasses and oxynitrides", "design": {"base": "Si", "second": "Sr", "second_percent": 40, "third": "Ca", "third_percent": 10, "fourth": null, "fourth_percent": 0, "nitrogen": 35}, "nominal_atomic_percent": {"Ca": 4.39, "N": 19.63, "O": 36.45, "Si": 21.96, "Sr": 17.57}, "method": "The learned potential PET-MAD-S 1.6 cooled 6 melts of about 102 atoms (starting temperature 3600 to 4400 K) at 79 to 96 K/ps, with its pressure corrected to DFT's, to 45% of their starting temperature, and then to 300 K in a few ps. r²SCAN+rVV10 then relaxed each glass's atoms and volume at 0 K. Springs kept the hot anions from pairing. So fast a quench leaves more disorder than a real glass has, and the composition may really crystallise or unmix. VASP then calculated the cells in r²SCAN+rVV10 at one k-point, without spin. A cell counts as relaxed if no force is over 0.15 eV/Å. A learned potential proposes how the ions follow a strain or a field, and directions in which it slides are pinned. That can leave one cell's modulus a fifth too high. The moduli are Voigt's averages, an upper bound. Neighbours are counted within 1.32 times the cation's usual distance to its three nearest anions, and their means are over the cations. The mean bond length averages each kind of bond's median. The formation energy is from the elements' crystals and molecules, whose runs had their own cutoff and k-meshes, with no correction. The electrons' responses are plain r²SCAN's. The spectrum is of independent electrons on a finer mesh, with the empty bands raised by HSE06's shift. Tauc's line is fitted where α is 30,000 to 200,000 per cm, and no gap is given where it ends well below the cells' lowest transitions. The index is at 633 nm, from ε∞ in a finite field, with that spectrum's dispersion.", "check_against_measurements": {"summary": "Against measurements on dense films and bulk glasses of oxides and oxynitrides, this method's mean error, and its root-mean-square error in a change, were: density 1% low and 5% (45 cases); Young's modulus 18% low and 21% (29 cases); index 1% high and 3% (34 cases); dielectric constant κ 3% low and 37% (76 cases); Tauc gap 13% low and 23% (31 cases, and 1 with no value). Over amorphous materials of all sorts, they were 1% high and 2% for 50 bond lengths, and 1% high and 13% for 53 coordination numbers. No formation energy or thermal conductivity was compared.", "properties": {"density": {"bar": "met", "least_change_taken_as_resolved": "12%"}, "Young's modulus": {"bar": "missed, with an error in a change of 21% (23% among films), against a bar of 11% and 64% for predicting no change", "least_change_taken_as_resolved": "26%"}, "refractive index": {"bar": "missed, with an error in a change of 4.1% among films, against a bar of 3.5% and 19% for predicting no change", "least_change_taken_as_resolved": "7%"}, "dielectric constant κ": {"bar": "missed, with an error in a change of 37% (45% among films), against a bar of 15% and 90% for predicting no change", "least_change_taken_as_resolved": "45%"}, "Tauc gap": {"bar": "missed, with an error in a change of 23%, against a bar of 9% and 39% for predicting no change", "least_change_taken_as_resolved": "26%"}, "mean bond length": {"bar": "missed, with an error in a change of 2.7% among films, against a bar of 2% and 22% for predicting no change", "least_change_taken_as_resolved": "4%"}, "mean coordination number": {"bar": "missed, with an error in a change of 13% (15% among films), against a bar of 10% and 69% for predicting no change", "least_change_taken_as_resolved": "17%"}}}, "density_g_per_cm3": {"mean": 3.676, "standard_error": 0.023, "cells": 6}, "youngs_modulus_gpa": {"mean": 84.282, "standard_error": 4.14, "cells": 5}, "refractive_index": {"mean": 1.811, "standard_error": 0.004, "cells": 4}, "static_dielectric_constant": {"mean": 11.502, "standard_error": 0.507, "cells": 4}, "tauc_gap_ev": {"mean": 4.632, "standard_error": 0.089, "cells": 4}, "mean_coordination": {"mean": 5.328, "standard_error": 0.042, "cells": 6}, "mean_bond_length_angstrom": {"mean": 2.251, "standard_error": 0.01, "cells": 6}, "formation_energy_ev_per_atom": {"mean": -2.518, "standard_error": 0.012, "cells": 6}, "reuss_lower_bound_on_youngs_modulus_gpa": 74.827, "neighbours": {"Ca": {"N": {"number": 2.111, "median_distance_angstrom": 2.518}, "O": {"number": 4.0, "median_distance_angstrom": 2.384}}, "N": {"Ca": {"number": 0.475, "median_distance_angstrom": 2.518}, "Si": {"number": 2.117, "median_distance_angstrom": 1.713}, "Sr": {"number": 1.875, "median_distance_angstrom": 2.734}}, "O": {"Ca": {"number": 0.486, "median_distance_angstrom": 2.384}, "Si": {"number": 1.257, "median_distance_angstrom": 1.648}, "Sr": {"number": 2.275, "median_distance_angstrom": 2.582}}, "Si": {"N": {"number": 1.896, "median_distance_angstrom": 1.713}, "O": {"number": 2.082, "median_distance_angstrom": 1.648}}, "Sr": {"N": {"number": 2.103, "median_distance_angstrom": 2.734}, "O": {"number": 4.72, "median_distance_angstrom": 2.582}}}, "spectrum": {"note": "Near and below the gap it includes the defect states that so fast a quench leaves.", "photon_energy_ev": [3.6, 4.1, 4.6, 5.1, 5.6, 6.1, 6.6, 7.1, 7.6], "epsilon_2": [0.001, 0.012, 0.046, 0.139, 0.38, 0.793, 1.207, 1.709, 2.141]}, "notes_on_the_results": {"remarks": ["Cell 6 gave no elastic constants. They came out unstable, which this method's noise can cause.", "HSE06's highest filled and lowest empty levels at Γ, which may be a defect's, lie 3.69, 3.50, 3.97, 4.04 eV apart in the cells. It puts the six levels on each side of the gap 0.94 eV further apart, on average, than r²SCAN does.", "Tauc's line is fitted to the cells' mean r²SCAN spectrum of independent electrons, raised by that much, where α is 30,000 to 200,000 cm⁻¹. α first reaches 10,000 cm⁻¹ at 4.90 eV and 100,000 cm⁻¹ at 6.00 eV.", "The cells' own indices are 1.815, 1.798, 1.816, 1.816, and those cells' mean density is 3.700 g/cm³."]}, "run_times": ["melt and quench on the learned potential PET-MAD-S 1.6 (with VASP's single points, to correct its pressure), 6 runs (100 to 103 atoms): 5,651 to 7,016 s each on 4 vCPUs (AMD EPYC, Intel Xeon).", "r²SCAN+rVV10 relaxation in VASP, 6 runs (100 to 103 atoms): 254 to 3,477 s each on 16 vCPUs (AMD EPYC, Intel Xeon).", "r²SCAN response to a field in VASP, 4 runs (100 to 103 atoms): 1,003 to 1,655 s each on 16 vCPUs (AMD EPYC, Intel Xeon).", "r²SCAN+rVV10 force constants in VASP, 4 runs (100 to 103 atoms): 551 to 1,159 s each on 16 vCPUs (AMD EPYC).", "r²SCAN+rVV10 elastic constants in VASP, 5 runs (100 to 103 atoms): 828 to 1,629 s each on 16 vCPUs (AMD EPYC, Intel Xeon).", "HSE06 levels in VASP, 4 runs (100 to 103 atoms): 247 to 321 s each on 16 vCPUs (AMD EPYC).", "r²SCAN optical spectrum in VASP, 4 runs (100 to 103 atoms): 569 to 967 s each on 16 vCPUs (AMD EPYC).", "r²SCAN+rVV10 elastic constants in VASP, with no result: 1,439 s on 16 vCPUs (Intel Xeon)."]}